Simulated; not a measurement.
{"formula": "Na4Ba3As4", "space_group": "Immm", "property": "Bader charges", "method": {"name": "r²SCAN+rVV10, with Bader's analysis of the density", "program": "our DFT code", "known_error": "In our tests on over 100 crystals, our DFT code's and VASP's mean charges of an element differed by 0.01 e in the median, and by about 0.3 e at most, in perchlorates, where our DFT code's match a calculation with all the electrons."}, "notes": ["Sites are numbered by element in the order of the structure's list, and are given only where an element's atoms differ by 0.05 e or more.", "A Bader charge is not an oxidation state: in a salt it's usually smaller, and in an alloy it also counts how the atoms share the space.", "Our own script averages the atoms' charges, and gives any maximum of the density on a bond between two like atoms of a non-metal or metalloid to those atoms."], "caution": "The crystal's structure or ground state is in some doubt; see the notes after the results.", "values": {"mean_charges_e": {"Na": 0.77, "Ba": 1.27, "As": -1.72}, "charges_of_unlike_sites_e": {"Ba1": 1.32, "Ba2": 1.24, "As1": -1.36, "As2": -2.08}, "mean_basin_volumes_Å3": {"Na": 9.7, "Ba": 30.1, "As": 43.5}}, "structure": {"cell": {"a": 4.912, "b": 7.613, "c": 16.196}, "sites": [["Na", "8l", 0, 0.2997, 0.3244], ["Ba", "2a", 0, 0, 0], ["Ba", "4j", 0.5, 0, 0.3727], ["As", "4h", 0, 0.1647, 0.5], ["As", "4i", 0, 0, 0.2086]], "relaxed_in": "r²SCAN+rVV10", "starting_structure": "a calculated one, made by putting other elements into a structure from the Materials Project or the Crystallography Open Database and relaxing it with the learned potential PET-OMat"}, "ground_state": {"method": "r²SCAN+rVV10", "program": "our DFT code", "energy_above_hull_meV_per_atom": 0, "magnetic_order": "none"}, "notes_on_the_results": {"notes": ["The remaining notes are on the crystal's structure and ground state.", "In r²SCAN+rVV10, a gap as narrow as this crystal's is often half the real one, or less."]}, "run_times": {"this_property": ["Our DFT code, r²SCAN+rVV10 single point with Bader charges (11 atoms, 135 k-points): 17 s on 4 vCPUs (AMD EPYC)."]}}